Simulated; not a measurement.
{"formula": "MgHg3Se4", "space_group": "P-43m", "property": "point defect", "of": {"defect": "Se on Hg's site"}, "method": {"name": "HSE06 supercell at one k-point, with the atoms held where r²SCAN+rVV10 left them after a search in PBEsol, and corrected for its size", "program": "VASP 6.6.1, with our DFT code for the band gap and the permittivities, and pydefect 0.10.1 for the correction"}, "notes": ["Charges from +4 to −2 were calculated, in a supercell of 48 atoms whose images lie 10.5 Å apart. There, at one mean-value k-point, away from Γ, VASP relaxed 29 defect structures with PBEsol, and then, with r²SCAN+rVV10, the best at each charge that the defect held. A relaxation stops, often at its first step in the second functional, once it is predicted to gain under 4 meV more in the first or 8 meV in the second, and that gain is counted. One that runs out of steps may have up to 50 meV left. The size correction (after Kumagai and Oba) uses a static permittivity of 18.2, from our DFT code's perturbation theory with r²SCAN. That functional gives this crystal a direct gap of only 0.33 eV, so the permittivity is a rough one, from a coarse k-mesh that avoids the points of high symmetry.", "Only the nearest neighbours are listed, so longer bonds may be left out.", "The remaining notes are on the crystal's structure and ground state.", "The ground state's two gaps alone don't show whether spin–orbit coupling has inverted the bands."], "caution": "Some of these results are doubtful; see the notes after them.", "structure": {"cell": {"a": 6.089}, "sites": [["Mg", "1a", 0, 0, 0], ["Hg", "3c", 0, 0.5, 0.5], ["Se", "4e", 0.2437, 0.2437, 0.2437]], "relaxed_in": "r²SCAN+rVV10", "starting_structure": "a calculated one, made by putting other elements into a structure from the Materials Project or the Crystallography Open Database and relaxing it with the learned potential PET-OMat"}, "values": {"host_band_gap_eV": 0.77, "stable_charges": [2, 1, 0], "transition_levels": [{"charges": "+2/+1", "above_valence_band_eV": 0.34, "below_conduction_band_eV": 0.43}, {"charges": "+1/0", "above_valence_band_eV": 0.38, "below_conduction_band_eV": 0.38}]}, "ground_state": {"method": "r²SCAN+rVV10", "program": "our DFT code", "energy_above_hull_meV_per_atom": 37, "magnetic_order": "none"}, "notes_on_the_results": {"notes": ["VASP then ran HSE06 on five of the defect's structures and on the perfect cell, with the atoms held. Those are the states that were stable in r²SCAN or might become so, and the hybrid hasn't tested any other charge. The valence-band top is the perfect cell's highest level, moved by r²SCAN's step from its k-point to the true top, and the gap of 0.8 eV is HSE06's by our DFT code. These values leave out spin–orbit coupling, which narrows the ground state's gap by 0.10 eV.", "As the Fermi level rises through the gap, the defect's charge goes from +2 to +1, then 0. (+2/+1) lies 0.34 eV above the valence-band top and 0.43 eV below the conduction-band bottom. (+1/0) lies 0.38 eV above the valence-band top and 0.38 eV below the conduction-band bottom. No negative state was found to be stable in the gap.", "Counting from the valence-band top, the study from r²SCAN+rVV10's energies, in the same gap, has (+2/+1) at 0.29 eV; (+1/0) at 0.36 eV.", "At a charge of +2, it has 4 Se at 2.57 to 2.61 Å, where Hg had 4 Se at 2.66 Å. At a charge of +1, with one unpaired electron and 76% of the atoms' spin on two Se, it has 4 Se at 2.56 to 3.08 Å, where Hg had 4 Se at 2.66 Å, and lies 0.6 Å off the site. At a charge of 0, it has 3 Se at 2.51 to 2.66 Å, where Hg had 4 Se at 2.66 Å (of which 1 Se is now 3.41 Å away), and lies 0.9 Å off the site.", "The charge +1 is stable by only 0.02 eV, which is within this method's error, so it may not be stable at all.", "Another form of this crystal is 1 meV per atom lower, so this one may be unstable to a distortion that this supercell can't hold.", "The remaining notes are on the crystal's structure and ground state.", "In r²SCAN+rVV10, a gap as narrow as this crystal's is often half the real one, or less."], "on_the_method": {"known_error": "This sort of defect wasn't checked systematically, but donors' levels deeper than 0.1 eV were 0.3 eV from measured ones on average, and anion vacancies' 0.5 eV."}}, "run_times": {"this_property": ["Our DFT code, r²SCAN single point, 2 runs (8 atoms): 5 s (54 k-points) and 7 s (256 k-points) on 4 vCPUs (AMD EPYC).", "Our DFT code, r²SCAN single point with band energies, 3 runs (8 atoms, 5×5×5 k-mesh): from 6 s (bands at 2 k-points) to 10 s (bands at 36 k-points) on 4 vCPUs (AMD EPYC), summing to 25 s.", "Our DFT code, HSE06 single point with band energies (8 atoms, 5×5×5 k-mesh, bands at 1 k-point): 47 s on 16 vCPUs (AMD EPYC).", "Our DFT code, r²SCAN single point with band energies (8 atoms, 5×5×5 k-mesh, bands at 4 k-points): 7 s on 4 vCPUs (AMD EPYC).", "Our DFT code, r²SCAN DFPT permittivity and Born charges with their ground state (8 atoms, 32 k-points): 3.6 min on 4 vCPUs (AMD EPYC).", "Our DFT code, r²SCAN DFPT Γ-point phonons with their ground state (8 atoms, 32 k-points): 11 min on 4 vCPUs (AMD EPYC).", "pydefect, finite-size charge corrections, 41 runs: 2 to 4 s each on 4 vCPUs (AMD EPYC), summing to 1.9 min.", "Its runs, timed or not, include those on the perfect crystal, and the semilocal search for the defect's structures."]}}